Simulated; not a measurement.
{"film": "amorphous In–Ga–Zn oxide (In:Ga:Zn = 1:2:1)", "defect": "one added F", "series": "Added F atoms in amorphous In–Ga–Zn oxide (In:Ga:Zn = 1:2:1), from site to site", "method": "Plane-wave PAW DFT in our DFT code, at the one k-point (¼, ¼, ¼) and at the film's own fixed lattice. r²SCAN found the structures, with the middle of a smooth cutoff at 330 eV in the searches and then at 540 eV. HSE06, DD-PBE0 and HISS are single points at those structures, at 510 eV. DD-PBE0 has 1/ε∞ = 0.287 of exact exchange, by the film's calculated ε∞, and HISS is a double range-separated hybrid. An even number of electrons was relaxed without spin, and then tested for a lower magnetic state in r²SCAN, but not in the hybrids. \"HSE06, relaxed\" is no single point, but has each structure converged again in HSE06. At each charge DFT relaxed starting structures about the site. Where a first round of those gave a form of the wanted sort, with an even number of electrons, a learned potential proposed more. The lowest form of that sort was taken, which needn't be the lowest in the cell. Where hops were searched, it then settled, step by step, into any lower minimum that it reaches with its charge kept, either over less than 0.2 eV or, if that minimum is no hop away, by a way no higher than its lowest hop. The film wasn't annealed about it. Only the ion F⁻ was searched, between the film's atoms or in the place of an O that it pushes out. The first starts lay within about 3.5 Å of the chosen O, and were followed wherever they relaxed to. A formation energy has the Fermi level at the same method's conduction edge, counts F from ½F₂ at rest, and has Kumagai and Oba's correction for a charge's images. The edges are from a 2×2×2 mesh through Γ. Electrons that spread over more than a quarter of the atoms are the band's, and give no value. Atoms' charges and spins, lengths and harmonic wavenumbers are r²SCAN's, the last with all but the defect's own atoms held. A free energy adds the ideal gases, those atoms' modes and an O₂'s spin states, less the chosen O's three modes for each O of the film that those atoms include or replace, and no other change in the film's vibrations or edges. To see whether the glass itself had relaxed, each of r²SCAN's forms was undone and relaxed, which can miss a gain. A form one hop away wasn't, and may include one. It's the end of a hop that was recorded, and others may end lower. In, Ga and Zn count as bonded to O, F or N within 2.65, 2.35 and 2.5 Å, and to Cl within 0.35 more. Two anions are bonded within 2.1 Å, or 2.3 with Cl. A metal's count of O leaves out an added O₂. Its bond to O is broken or made if it passes that length by 0.15 Å on both sides. Coordinates are in Å from the middle of the defect's anions, or from the O that has most of a lone hole, as are a form's distances to the chosen site and to other forms. The film's change leaves out any atom that is added or taken out, with its bonds.", "film's_making": "The film is modelled by 8 cubic, periodic and stoichiometric cells of 171 atoms, with no surface and no hydrogen of their own. A learned potential cooled each from a melt, at 10 K/ps from 1,900 to 700 K, at no pressure. r²SCAN relaxed the cells to zero pressure, though a cube keeps a shear stress of about 1 GPa, and aged them: it put a vacancy (neutral, and +2) or a proton at each O, or a hydride beside each metal atom, relaxed, undid that and relaxed again, and kept any form that was over 0.04 eV lower with no O–O or metal–metal bond. A wider search can still find lower ones. A sputtered or ALD film isn't made so, and its structure may differ.", "known_errors": "At 30 sites of ten such defects in three compositions, r²SCAN's search was repeated with up to twice the starts and other random shakes. Of their 55 forms, 51 kept their energy within 0.05 eV. The other four differed by 0.3 to 0.5 eV (20 to 35% of r²SCAN's mean gap), two each way, so a search can miss a lower form. In cells four times as large, relaxed again in r²SCAN at the lower cutoff and with no new search, 55 formation energies moved by 0.13 eV, and 39 levels by 0.12 (root mean squares; both about 9% of that gap). Those of charged added O, of two holes and of two trapped electrons moved by up to 0.5. At the same structures, 16 r²SCAN levels differed in VASP by 0.04 eV, and 47 formation energies by 0.08 (root mean squares; 3 and 6% of that gap).", "lab_check": "No energy or level of this defect in an amorphous film was compared with a measurement, so those and their trends with composition are unchecked. In crystals, the enthalpies of making ZnF₂ and GaF₃ from their metals' oxides and F₂, with O₂ given off, were compared with measured ones, at 298 K and with r²SCAN's harmonic modes. HSE06's were 2.5% off (0.05 eV for each F; a root mean square), within our bar of 0.2 eV, r²SCAN's and DD-PBE0's 3%, and HISS's 6%. HSE06's gap of amorphous InGaZnO₄ is 21% under measured ones, and DD-PBE0's and HISS's are 8 to 9% over.", "cell": {"atoms": "In18 Ga36 Zn18 O99", "side_Å": 12.88, "film's_density_g/cm³": 5.66}, "site": "cell 2, site 98, an O that was chosen at random, apart from its cell's others", "cell's_gap_eV": {"r²SCAN": 1.57, "HSE06": 2.7, "DD-PBE0": 3.76, "HISS": 3.63, "HSE06, relaxed": 2.75}, "calculated_static_permittivity_in_the_correction": 12.2, "charges": [{"charge": "−1", "starting_structures": "45", "it_is": "a fluoride ion", "its_anions": [{"atom": "F", "its_metals_(and_how_many_O_each_has)": "In at 2.12 Å (5 O), Zn at 2.14 Å (3 O), Zn at 2.31 Å (4 O)", "Bader_charge_e": -0.8}], "from_the_chosen_site_Å": 5.31, "film's_change": {"furthest_move": "Zn by 0.72 Å", "move_over_0.5_Å": "3 Zn", "bonds_broken": "1 Ga–O and 3 Zn–O", "bonds_made": "1 Ga–O and 1 Zn–O"}, "atoms_within_3.5_Å_xyz": "F 0.00 0.00 0.00; In 2.12 -0.05 -0.15; Zn -0.61 -1.24 1.64; Zn 0.06 2.30 0.20; O -1.47 0.23 2.33; O 1.92 1.93 0.51; O -0.03 -2.70 0.62; O 1.63 0.92 -2.13; O -1.87 2.14 0.26; O -2.85 -0.60 -0.36; Ga -2.13 -0.70 -2.04; O -0.72 -1.87 -2.38; Ga -2.83 0.67 1.14; O 2.45 -1.33 1.51; O 2.32 -1.58 -1.63; Ga -0.46 -3.17 -1.08; O -1.96 1.01 -2.61", "its_own_atoms'_wavenumbers_cm⁻¹": [386, 247, 201], "formation_energy_eV": {"r²SCAN": -3.28, "HSE06": -3.24, "DD-PBE0": -3.75, "HISS": -3.89, "HSE06, relaxed": -3.28}, "of_which_the_images'_correction_in_r²SCAN_eV": 0.11, "to_add_for_a_free_energy_eV": {"against": "1 bar of F₂", "100 °C": 0.32}}], "note_on_the_runs": "A run of rough relaxations has up to four, with the time of all and the steps of the longest.", "run_times": ["rough r²SCAN relaxations of a search, in our DFT code, 13 runs (171 to 172 atoms): 76 to 679 s each on 4 vCPUs (AMD EPYC, Intel Xeon).", "relaxations with a learned potential, and not DFT (172 atoms): 8 s on one shared H100.", "r²SCAN relaxation and single point, in our DFT code, 2 runs (171 to 172 atoms): 167 to 173 s each on 8 vCPUs (AMD EPYC).", "single points in HSE06, DD-PBE0, HISS, with the search for lower states, in our DFT code (172 atoms): 74 s on one H100.", "HSE06 relaxation and single point, in our DFT code (172 atoms): 33 s on one H100.", "r²SCAN force constants by finite differences, in our DFT code, 2 runs (171 to 172 atoms): 232 to 520 s each on 8 vCPUs (AMD EPYC, Intel Xeon).", "the molecule F₂ in each method, with its modes, in our DFT code (2 atoms): 127 s on 8 vCPUs (AMD EPYC).", "rough r²SCAN relaxations of a search, in our DFT code (171 atoms): 62 s on 8 vCPUs (AMD EPYC).", "r²SCAN relaxation and single point, in our DFT code (171 atoms): 14 s on one H200.", "single points in HSE06, DD-PBE0, HISS, with the search for lower states, in our DFT code (171 atoms): 55 s on one H200.", "HSE06 relaxation and single point, in our DFT code (171 atoms): 23 s on one H200.", "single points in r²SCAN, HSE06, DD-PBE0, HISS, with the search for lower states, in our DFT code (171 atoms): 134 s on one H200.", "single points in HSE06, with the search for lower states, in our DFT code (171 atoms): 43 s on one H200."]}